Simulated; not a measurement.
{"formula": "Cu2CdSiTe4", "space_group": "I-42m", "property": "point defect", "of": {"defect": "N on Te's site"}, "method": {"name": "HSE06 supercell at one k-point, with the atoms held where r²SCAN+rVV10 left them after a search in PBEsol, and corrected for its size", "program": "VASP 6.6.1, with our DFT code for the band gap and the permittivities, and pydefect 0.10.1 for the correction", "known_error": "Only two deep acceptors' levels were checked, which were 0.06 and 0.13 eV deeper than measured."}, "notes": ["Charges from +1 to −1 were calculated, in a supercell of 48 atoms whose images lie 11.3 Å apart. There, at one mean-value k-point, away from Γ, VASP relaxed six defect structures with PBEsol, and then, with r²SCAN+rVV10, the best at each charge that the defect held. A relaxation stops, often at its first step in the second functional, once it is predicted to gain under 4 meV more in the first or 8 meV in the second, and that gain is counted. One that runs out of steps may have up to 50 meV left. The size correction (after Kumagai and Oba) uses a static permittivity of 12.4 to 12.6 by axis.", "Only the nearest neighbours are listed, so longer bonds may be left out.", "A shallow level's depth isn't the hybrid's own, since the model takes its mass and permittivity from the study in r²SCAN.", "The remaining notes are on the crystal's structure and ground state.", "r²SCAN+rVV10 puts Cu's and Ag's filled d levels too high, so such a compound's gap is typically 0.6 to 1.1 eV too narrow, and can close.", "With spin–orbit coupling a gap in r²SCAN+rVV10 is usually too narrow, so it needn't be nearer the real one than the gap without."], "caution": "Some of these results are doubtful; see the notes after them.", "structure": {"cell": {"a": 6.116, "c": 11.785}, "sites": [["Cu", "4d", 0, 0.5, 0.25], ["Cd", "2a", 0, 0, 0], ["Si", "2b", 0, 0, 0.5], ["Te", "8i", 0.2299, 0.2299, 0.3652]], "relaxed_in": "r²SCAN+rVV10", "starting_structure": "a calculated one from the Materials Project"}, "values": {"host_band_gap_eV": 1.29, "stable_charges": [0, -1], "transition_levels": [{"charges": "0/-1", "above_valence_band_eV": 0.04, "below_conduction_band_eV": 1.25, "kind": "shallow acceptor"}]}, "ground_state": {"method": "r²SCAN+rVV10", "program": "our DFT code", "energy_above_hull_meV_per_atom": 8, "magnetic_order": "none"}, "notes_on_the_results": {"notes": ["VASP then ran HSE06 on two of the defect's structures and on the perfect cell, with the atoms held. Those are the states that were stable in r²SCAN or might become so, and the hybrid hasn't tested any other charge. The valence-band top is the perfect cell's highest level, moved by r²SCAN's step from its k-point to the true top, and the gap of 1.3 eV is HSE06's by our DFT code. These values leave out spin–orbit coupling, which narrows the ground state's gap by 0.17 eV.", "As the Fermi level rises through the gap, the defect's charge goes from 0 to −1. (0/−1) is shallow: no deeper state of its hole was found, and a hydrogen-like model with a calculated band mass of 0.46 free-electron masses binds it by roughly 0.04 eV. No positive state was found to be stable in the gap.", "Counting from the valence-band top, the study from r²SCAN+rVV10's energies, in the same gap, has (0/−1) shallow, about 0.04 eV from the valence-band top by a hydrogen-like model.", "At a charge of −1, it has 1 Si at 1.70 Å, 2 Cu at 1.97 Å and 1 Cd at 2.27 Å, where Te had 1 Si at 2.55 Å, 2 Cu at 2.56 Å and 1 Cd at 2.83 Å, and lies 0.4 Å off the site, and 2 Cu atoms have moved 0.8 Å towards the defect's site.", "In HSE06 some of the charge is in a band at a charge of 0, so that state is left out.", "These further numbers aren't settled. A state at a charge of 0 isn't counted, since some of the charge is in a band. If it is counted, then by HSE06's own states, at 0 and −1, (0/−1) lies 0.06 eV above the valence-band top. The energy of so spread a hole depends on the cell. At its one k-point, the perfect crystal's highest filled level lies 0.15 eV below the valence-band top, and the hole gains up to 0.10 eV by exchange with itself."]}, "run_times": {"this_property": ["Our DFT code, r²SCAN single point, 2 runs (8 atoms): 11 s (75 k-points) and 17 s (200 k-points) on 4 vCPUs (Intel Xeon).", "Our DFT code, r²SCAN single point with band energies, 3 runs (8 atoms, 5×5×5 k-mesh): from 7 s (bands at 4 k-points) to 17 s (bands at 70 k-points) on 4 vCPUs (AMD EPYC), summing to 32 s.", "Our DFT code, HSE06 single point with band energies (8 atoms, 75 k-points, bands at 3 k-points): 75 s on 16 vCPUs (Intel Xeon).", "Our DFT code, r²SCAN DFPT Γ-point phonons, permittivity and Born charges with their ground state (8 atoms, 200 k-points, further k-points of its own for the field's response): 4.3 min on 4 vCPUs (Intel Xeon 6975P-C).", "pydefect, finite-size charge corrections, 6 runs: 2 to 3 s each on 4 vCPUs, summing to 13 s.", "Its runs, timed or not, include those on the perfect crystal, and the semilocal search for the defect's structures."]}}